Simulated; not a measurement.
{"formula": "CuInSiS4", "space_group": "I-4", "property": "self-trapping of a carrier as a small polaron", "of": {"carrier": "electron"}, "method": {"name": "r²SCAN supercell at one k-point, searched from several distortions in PBEsol, with the carrier's self-interaction avoided by taking its energy from an orbital of the distorted, neutral cell and its forces from a run with a twentieth of it, and corrected for the cell's size", "program": "VASP 6.6.1, with our DFT code for the permittivities, and pydefect 0.10.1 for the correction", "known_error": "In 34 cases in oxides and halides, of which only three were free holes, it agreed with measurement on whether a carrier traps itself."}, "notes": ["The supercell has 56 atoms, and its images lie 11.2 Å apart. In that cell, at one mean-value k-point, away from Γ, VASP relaxed one starting distortion with PBEsol, and then with r²SCAN the lowest that stayed localised. In r²SCAN, at that k-point, the undistorted cell's lowest empty orbital is 51% on S, 35% on In and 12% on Cu, counting only what lies within spheres about the atoms, which would miss much of it if it is s-like. The electron's level is the energy of the lowest empty orbital of the distorted, neutral cell.", "A starting distortion around a single atom was calculated for In, and for no other element.", "The remaining notes are on the crystal's structure and ground state.", "r²SCAN puts Cu's and Ag's filled d levels too high, so such a compound's gap is typically 0.6 to 1.1 eV too narrow, and can close."], "structure": {"cell": {"a": 5.597, "c": 9.74}, "sites": [["Cu", "2a", 0, 0, 0], ["In", "2b", 0, 0, 0.5], ["Si", "2c", 0, 0.5, 0.25], ["S", "8g", 0.2167, 0.2547, 0.1375]], "relaxed_in": "r²SCAN", "starting_structure": "a calculated one, made by putting other elements into a structure from the Materials Project or the Crystallography Open Database and relaxing it with the learned potential PET-OMat"}, "values": {"trapping_energy_eV": 0.0}, "ground_state": {"method": "r²SCAN", "program": "our DFT code", "energy_above_hull_meV_per_atom": 0, "magnetic_order": "none"}, "notes_on_the_results": {"notes": ["A localised electron is only metastable, and costs 0.14 eV more than a free one at the conduction-band bottom. So the trapping energy is given as 0. Its level lies 0.48 eV below that edge, and the distortion costs 0.62 eV.", "38% of its orbital is on one In, with 44% in all on four S nearby. The In's 4 bonds to S, of 2.49 Å, lengthen by 0.17 Å.", "These energies already include pydefect's correction for the cell's small size, mostly for the ions' polarisation beyond it. It lowers the electron's energy by 0.07 eV and deepens its level by 0.15 eV, but those parts depend on the supercell, and only the totals belong to the crystal. The correction uses a high-frequency permittivity of 6.1 to 6.3 by axis, and a static permittivity of 8.7 to 9.6 by axis."]}, "run_times": {"this_property": ["Our DFT code, r²SCAN single point (7 atoms, 4×4×4 k-mesh): 5 s on 4 vCPUs (Intel Xeon 6975P-C).", "Our DFT code, r²SCAN DFPT Γ-point phonons, permittivity and Born charges with their ground state (7 atoms, 5×5×5 k-mesh, further k-points of its own for the field's response): 25 s on 16 vCPUs (AMD EPYC).", "pydefect, finite-size charge corrections, 2 runs: 2 s each on 4 vCPUs (Intel Xeon)."]}}